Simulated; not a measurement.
{"film": "amorphous Ga–Zn oxide (Ga:Zn = 2:1)", "defect": "one H in an oxygen vacancy", "method": "Plane-wave PAW DFT in VASP 6.6.1, with the potentials In_d, Ga_d_GW, Zn, O and H, at 450 eV, in a periodic amorphous cell of about 72 metal atoms, made self-consistent at the one k-point (¼, ¼, ¼). Each run begins with a rough one in PBEsol, which in a charged cell gives a BRMIX warning, as it starts from neutral atoms. Every run is a single point at a structure that r²SCAN relaxed in our DFT code, in a cell that a learned potential had quenched. A defect's structure is a minimum from a search about one site. It needn't be the lowest there, nor its charge the stable one. The cell has one defect for about 100 O, and a uniform background cancels any charge. Its O are matched to the perfect film's by the least movement, which also names any vacant site, and a distance from the defect is from the nearest of that site and its H. r²SCAN and LAK are meta-GGAs, and HSE06 is a screened hybrid. A hyperfine coupling, as ESR or ENDOR sees it, is between the cell's one unpaired electron and a nucleus, with the atoms at rest, scalar relativity and no spin–orbit coupling. It has an isotropic (Fermi contact) part and a dipolar one, and its principal values include both. The core's polarisation is included for O, and left out for the metals. The nuclear g-factors are 5.586 for ¹H, −0.758 for ¹⁷O, 1.231 for ¹¹⁵In, 1.344 for ⁶⁹Ga and 0.350 for ⁶⁷Zn, from PySCF's table. An atom's spin is that within its own sphere, so the atoms' spins add up to less than one, and H's small sphere holds only about 37% of a neutral H atom's. The spread is the share of the atoms over which the spin lies, by the participation ratio of their spins' sizes. The pattern's standard deviation is that in field of all the ESR lines together, resolved splittings included, from the couplings of all the cell's In, Ga and H, taken as those isotopes, over all directions, at a g of 2 and in a much greater field. It isn't one line's width, and where one nucleus gives most of it, ESR may see separate lines. In, Ga and Zn count as bonded to O within 2.65, 2.35 and 2.5 Å, and to H within 2.45, 2.2 and 2.25, and H to O within 1.3.", "film's_making": "The film is modelled by 8 cubic, periodic and stoichiometric cells of 168 atoms, with no surface and no hydrogen of their own. A learned potential cooled each from a melt, at 10 K/ps from 1,900 to 700 K, at no pressure. r²SCAN relaxed the cells to zero pressure, though a cube keeps a shear stress of about 1 GPa, and aged them: it put a vacancy (neutral, and +2) or a proton at each O, or a hydride beside each metal atom, relaxed, undid that and relaxed again, and kept any form that was over 0.04 eV lower with no O–O or metal–metal bond. A wider search can still find lower ones. A sputtered or ALD film isn't made so, and its structure may differ.", "known_errors": "Such a form is almost never the stable one, and many sites have none. Of about 2,100, 99% lay over the mean of the two neighbouring charges in HSE06, and a neutral H atom by 1.7 to 3.2 eV. In eight small radicals in r²SCAN, each element's largest principal values were on average within 3% of those of PySCF with all electrons. In another, whose spin lies in a p orbital of O, r²SCAN's isotropic part there was 50% too large, and HSE06's 4%. At a Zn with spin in its d shell, the core's term that is left out can exceed the isotropic coupling. In six defects' cells in r²SCAN, four k-points moved the largest isotropic coupling by at most 3%, though in three the gap closed, so a larger cell, which wasn't tried, might not hold the electron so. LAK's and HSE06's values are at r²SCAN's structure, and would differ at their own. No second code has repeated a film.", "lab_check": "Against the largest principal values at ten nuclei, of interstitial Zn in ZnSe, H in CaF₂, muonium in MgO and the radicals ZnH, GaO and InO, HSE06's median miss was 5%, with eight within 30%, which passes our bars of 15% and three quarters. r²SCAN's was 5%, and LAK's 6%. But the only Ga and In among them, in GaO and InO, were 46 and 68% too small in HSE06, 30 and 44% in r²SCAN, and 10 and 12% in LAK. We found no measured coupling of a vacancy, or in a film.", "series": "Hyperfine couplings: single H atoms in oxygen vacancies in amorphous Ga–Zn oxide (Ga:Zn = 2:1)", "cell": {"name": "cell 6, site 108, from a later search", "atoms_with_no_defect": "Ga48 Zn24 O96", "side_Å": 12.84, "film's_density_g/cm³": 5.08}, "charge": "0", "hydrogen_is": "H on metal", "metals_about_the_vacant_site_in_the_perfect_film": "Ga2Zn", "atoms_within_4_Å_of_the_defect_or_described_below,_by_their_numbers_in_this_cell,_xyz_in_Å": "the vacant site: -0.47 0.09 -0.12; H 167: 0.00 0.00 0.00; Ga 9: 1.30 0.70 0.83; Zn 56: -0.29 -0.25 -1.79; O 166: -2.15 -1.10 -1.41; Ga 13: -2.91 -0.19 0.02; O 105: -0.06 1.94 -1.69; O 146: -2.22 -0.66 1.73; O 138: 2.72 0.38 -0.42; O 118: -2.74 1.68 -0.19; O 124: 1.15 -1.75 -1.90; Ga 43: -1.34 2.87 -0.73; O 151: 1.13 2.48 1.29; O 155: 0.58 -2.54 1.70; Ga 34: -0.82 -1.69 2.54; Ga 12: 2.81 -0.99 -1.67; O 90: -0.90 -0.40 -3.77; Zn 58: -2.17 -3.15 -1.17; O 139: -0.31 -0.48 3.83; Zn 49: 2.72 3.63 1.23; Zn 50: -2.67 -1.42 -3.40", "about_this_form": ["In r²SCAN this form's highest filled level lies over the conduction edge or within 0.3 eV of it, so in a larger cell the band may take its electrons."], "electrons": "one more than O²⁻, OH⁻, H⁻ and H₂ need", "spin's_spread": {"r²SCAN": 0.026, "LAK": 0.027, "HSE06": 0.022}, "atom_with_the_most_spin_in_its_sphere": {"r²SCAN": "Ga 9", "LAK": "Ga 9", "HSE06": "Ga 9"}, "nuclei,_which_are_any_H_and_the_atoms_with_the_most_spin_or_contact_density": [{"nucleus": "¹H of atom 167", "neighbours_(and_how_many_O_each_metal_has)": "Ga at 1.69 Å (2 O), Zn at 1.83 Å (4 O); nearest O at 2.58 and 2.77 Å", "spin_in_s,_p_and_d": {"r²SCAN": "0.027 0.001 0.000", "LAK": "0.025 0.001 0.000", "HSE06": "0.026 0.001 0.000"}, "isotropic_coupling_MHz": {"r²SCAN": 109, "LAK": 98, "HSE06": 103}, "principal_values_MHz": {"r²SCAN": [103, 104, 120], "LAK": [92, 93, 109], "HSE06": [96, 98, 114]}}, {"nucleus": "⁶⁹Ga of atom 9", "neighbours": "O at 1.85 and 1.92 Å; H at 1.69 Å; nearest metal Zn at 3.21 Å", "from_the_defect_Å": 1.69, "in_the_perfect_film": "O at 1.82, 1.83, 1.90 and 1.93 Å; nearest metal Ga at 3.01 Å", "moved_from_there_Å": 1.06, "spin_in_s,_p_and_d": {"r²SCAN": "0.146 0.102 0.003", "LAK": "0.153 0.100 0.001", "HSE06": "0.156 0.106 0.006"}, "isotropic_coupling_MHz": {"r²SCAN": 2898, "LAK": 3086, "HSE06": 3073}, "principal_values_MHz": {"r²SCAN": [2828, 2835, 3032], "LAK": [3013, 3017, 3227], "HSE06": [2998, 3006, 3216]}}, {"nucleus": "¹⁷O of atom 151", "neighbours_(and_how_many_O_each_metal_has)": "Ga at 1.85 Å (2 O), Zn at 1.96 Å (4 O), Zn at 2.02 Å (4 O)", "from_the_defect_Å": 3.02, "in_the_perfect_film": "Ga at 1.82 Å (4 O), Zn at 1.98 Å (4 O), Zn at 2.03 Å (4 O)", "moved_from_there_Å": 0.12, "spin_in_s,_p_and_d": {"r²SCAN": "0.009 0.075 0.000", "LAK": "0.009 0.082 0.000", "HSE06": "0.009 0.073 0.000"}, "isotropic_coupling_MHz": {"r²SCAN": -80, "LAK": -83, "HSE06": -80}, "principal_values_MHz": {"r²SCAN": [-65, -65, -111], "LAK": [-68, -68, -114], "HSE06": [-64, -65, -111]}}, {"nucleus": "¹⁷O of atom 138", "neighbours_(and_how_many_O_each_metal_has)": "Ga at 1.86 Å (4 O), Ga at 1.90 Å (4 O), Ga at 1.92 Å (2 O)", "from_the_defect_Å": 2.77, "in_the_perfect_film": "Ga at 1.88 Å (4 O), Ga at 1.90 Å (4 O), Ga at 1.94 Å (4 O)", "moved_from_there_Å": 0.17, "spin_in_s,_p_and_d": {"r²SCAN": "0.007 0.041 0.000", "LAK": "0.007 0.045 0.000", "HSE06": "0.007 0.040 0.000"}, "isotropic_coupling_MHz": {"r²SCAN": -61.0, "LAK": -63.7, "HSE06": -63.2}, "principal_values_MHz": {"r²SCAN": [-52.2, -52.5, -78.3], "LAK": [-54.7, -55.0, -81.4], "HSE06": [-54.5, -54.6, -80.6]}}, {"nucleus": "⁶⁷Zn of atom 56", "neighbours": "O at 2.07, 2.08, 2.08 and 2.20 Å; H at 1.83 Å; nearest metal Zn at 3.10 Å", "from_the_defect_Å": 1.72, "in_the_perfect_film": "O at 1.93, 1.95, 2.01 and 2.05 Å; nearest metal Ga at 2.93 Å", "moved_from_there_Å": 0.59, "spin_in_s,_p_and_d": {"r²SCAN": "0.022 0.012 0.005", "LAK": "0.021 0.012 0.004", "HSE06": "0.021 0.012 0.004"}, "isotropic_coupling_MHz": {"r²SCAN": 102, "LAK": 93, "HSE06": 96}, "principal_values_MHz": {"r²SCAN": [99, 100, 108], "LAK": [90, 90, 98], "HSE06": [93, 93, 101]}}, {"nucleus": "⁶⁷Zn of atom 49", "neighbours": "O at 1.93, 1.96, 2.00 and 2.02 Å; nearest metal Ga at 3.18 Å", "from_the_defect_Å": 4.7, "in_the_perfect_film": "O at 1.93, 1.98, 1.99 and 2.02 Å; nearest metal Ga at 3.16 Å", "moved_from_there_Å": 0.07, "spin_in_s,_p_and_d": {"r²SCAN": "0.003 0.001 0.001", "LAK": "0.003 0.001 0.001", "HSE06": "0.003 0.001 0.000"}, "isotropic_coupling_MHz": {"r²SCAN": 13.5, "LAK": 11.6, "HSE06": 11.2}, "principal_values_MHz": {"r²SCAN": [13.1, 13.2, 14.3], "LAK": [11.1, 11.2, 12.4], "HSE06": [10.7, 10.9, 11.9]}}, {"nucleus": "⁶⁷Zn of atom 50", "neighbours": "O at 1.92, 2.07, 2.08 and 2.11 Å; nearest metal Zn at 2.86 Å", "from_the_defect_Å": 4.23, "in_the_perfect_film": "O at 1.91, 1.99, 2.11 and 2.13 Å; nearest metal Zn at 2.91 Å", "moved_from_there_Å": 0.14, "spin_in_s,_p_and_d": {"r²SCAN": "0.001 0.000 0.000", "LAK": "0.001 0.000 0.000", "HSE06": "0.001 0.000 0.000"}, "isotropic_coupling_MHz": {"r²SCAN": 6.9, "LAK": 5.5, "HSE06": 4.2}, "principal_values_MHz": {"r²SCAN": [6.8, 6.9, 7.1], "LAK": [5.3, 5.4, 5.6], "HSE06": [4.1, 4.1, 4.3]}}], "ESR_pattern's_standard_deviation_mT": {"whole": {"r²SCAN": 115.9, "LAK": 123.3, "HSE06": 122.8}, "without_the_nucleus_that_adds_most": {"r²SCAN": 3.0, "LAK": 2.6, "HSE06": 2.5}}, "run_times": ["r²SCAN single point with spin, and hyperfine couplings, in VASP (168 atoms): 2,003 s on 16 vCPUs (AMD EPYC).", "LAK single point with spin, and hyperfine couplings, in VASP (168 atoms): 1,198 s on 16 vCPUs (Intel Xeon).", "HSE06 single point with spin, and hyperfine couplings, in VASP (168 atoms): 3,675 s on 32 vCPUs (Intel Xeon)."]}